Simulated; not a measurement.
{"formula": "BaNi2(PO4)2", "space_group": "R-3", "property": "surface energy and band edges", "of": {"face": "(0 1 -1 2)", "termination": "O, with Ni at 0.30 Å beneath it as cut"}, "method": {"name": "r²SCAN+U (U = 2.4 eV on Ni) on a slab, with HSE06 for the band edges that are marked so", "program": "dft", "known_error": "Magnets with a gap are untested, and on ten faces of other crystals ionisation energies were on average 0.8 eV too low in r²SCAN and 0.4 eV off in HSE06, and up to 1.7 and 1.1 too low. No slab in those tests had a U."}, "notes": ["The slab was started in the crystal's magnetic order, and no other was tried at the face.", "The band edges are the crystal's own, and leave out the face's states in the gap.", "The moments are sizes, for each element's outermost atoms, however deep those lie. Each is within a sphere whose radius is about 0.4 of its atom's shortest bond, so a change in that bond at the face changes the value by that alone.", "The cut breaks 10.1 Ba–O (2.86 to 3.15 Å) and 10.1 Ni–O (2.06 to 2.07 Å) bonds per nm², for the two new faces together.", "With a U, the d or f electrons at a face may have several states, and no other was sought.", "The slab is bare and stoichiometric. A learned potential (PET-OMat) chose its cut and starting positions, from which r²SCAN+U relaxed it, with its middle held. A reconstruction may have been missed.", "The remaining notes are on the crystal's structure and ground state.", "In our tests on oxides of divalent Mn or Ni, the gap in r²SCAN with a U was mostly too narrow, by up to 1.8 eV.", "r²SCAN+U can choose the wrong magnetic order, or give one to a crystal that really has none."], "values": {"surface_energy_J_per_m2": 0.78, "ionisation_energy_eV": 6.9, "electron_affinity_eV": 2.57, "ionisation_energy_hse06_eV": 7.6, "electron_affinity_hse06_eV": 1.99, "gap_at_face_eV": 3.02, "filled_surface_states_above_valence_top_eV": 0.26, "empty_surface_states_below_conduction_bottom_eV": 1.05, "tensile_surface_stress_averaged_over_directions_N_per_m": 1.0, "outer_atoms_move_out_from_slab_middle_A": {"O": 0.0}, "moment_within_spheres_of_topmost_atoms_μB": {"Ni": 1.65}, "their_moment_within_spheres_in_the_crystal_μB": {"Ni": 1.72}}, "structure": {"cell": {"a": 4.809, "c": 23.379}, "sites": [["Ba", "3a", 0, 0, 0], ["Ni", "6c", 0, 0, 0.1688], ["P", "6c", 0, 0, 0.4268], ["O", "6c", 0, 0, 0.362], ["O", "18f", 0.0088, 0.3111, 0.5517]], "relaxed_in": "r²SCAN+U (U = 2.4 eV on Ni)", "starting_structure": "a measured one from the Crystallography Open Database", "slab": {"atoms": 65, "thickness_A": 19.6, "surface_cell": {"a": 4.81, "b": 8.27, "gamma": 90.0}}}, "ground_state": {"method": "r²SCAN+U", "program": "dft", "energy_above_hull_meV_per_atom": 0, "magnetic_order": "antiferromagnetic"}, "run_times": {"this_property": ["The learned potential PET-OMat, first guess at the structure, which DFT may not use (13 atoms): 10 s on 4 vCPUs (AMD EPYC).", "The learned potential PET-OMat, screening and relaxations of candidate slabs, 4 runs: from 68 s (at most 96 atoms, 1 face) to 8.0 min (at most 96 atoms, 12 faces) on 16 vCPUs (AMD EPYC), summing to 14 min.", "r²SCAN+U relaxation in a fixed cell, 6 runs (8 k-points, spin-polarised, cell with vacuum): from 48 s (39 atoms, 5 steps) to 3.0 min (78 atoms, 7 steps) on 16 vCPUs (AMD EPYC), summing to 9.6 min.", "r²SCAN+U single point, 10 runs (spin-polarised): from 28 s (39 atoms, 6 k-points, cell with vacuum) to 2.5 min (52 atoms, 10 k-points, cell with vacuum) on 16 vCPUs, summing to 12 min.", "r²SCAN+U single point, 2 runs (13 atoms, spin-polarised): 36 s (80 k-points) and 53 s (105 k-points) on 4 vCPUs (AMD EPYC).", "r²SCAN+U single point with band energies, 3 runs (spin-polarised, cell with vacuum): from 3.4 min (65 atoms, 15 k-points, bands at 29 k-points) to 5.0 min (78 atoms, 15 k-points, bands at 29 k-points) on 16 vCPUs (AMD EPYC), summing to 13 min.", "r²SCAN+U single point with band energies, 2 runs (13 atoms, bands at 1 k-point, spin-polarised): 10 s (32 k-points) and 12 s (49 k-points) on 4 vCPUs (AMD EPYC).", "HSE06 single point with band energies (13 atoms, 32 k-points, bands at 2 k-points, spin-polarised): 37 s on 16 vCPUs (AMD EPYC).", "HSE06 single point, 3 runs (6 k-points, spin-polarised, cell with vacuum): from 20 min (39 atoms) to 60 min (52 atoms) on 16 vCPUs (AMD EPYC), summing to 2.2 h.", "Together these used 48 vCPU-hours.", "These runs were for 3 cuts of its faces together."]}}